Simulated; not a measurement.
{"formula": "SrSn2Se3", "space_group": "Pmc2_1", "property": "electric field gradients and quadrupole couplings", "method": {"name": "r²SCAN+rVV10", "program": "dft", "known_error": "In our tests on 74 crystals, 83 quadrupole couplings of various elements lay typically 10% from the measured ones, and within 25% four times in five, though small ones can be far off."}, "notes": ["The gradients are for atoms at rest. Vzz is the tensor's principal value of largest size. A coupling is the size of eQVzz/h, for the isotope's tabulated quadrupole moment Q (Stone, IAEA, INDC(NDS)-0833, 2021). A site's number counts its element's sites in the structure's order.", "Spin–orbit coupling is left out, which can move the gradients at and beside Sn. In our tests it moved some heavy elements' by next to nothing, and Bi's in Bi₂Se₃ by over half."], "caution": "Some of these results are doubtful; see the notes after them.", "values": {"sites": {"Sr": {"Vzz_1e21_V_per_m2": 4.01, "asymmetry": 0.11, "Vzz_axis": "at 79° to its shortest bond (to Se)", "isotope": "87Sr", "quadrupole_coupling_size_MHz": 29.6, "highest_NQR_line_MHz": 4.92}, "Sn1": {"Vzz_1e21_V_per_m2": -11.7, "asymmetry": 0.16}, "Sn2": {"Vzz_1e21_V_per_m2": 6.01, "asymmetry": 0.95}, "Se1": {"Vzz_1e21_V_per_m2": 8.13, "asymmetry": 0.2}, "Se2": {"Vzz_1e21_V_per_m2": -10.8, "asymmetry": 0.04}, "Se3": {"Vzz_1e21_V_per_m2": 13.6, "asymmetry": 0.17}}}, "structure": {"cell": {"a": 4.049, "b": 11.112, "c": 7.502}, "sites": [["Sr", "2a", 0, 0.1316, 0], ["Sn", "2a", 0, 0.1807, 0.4656], ["Sn", "2b", 0.5, 0.4973, 0.5045], ["Se", "2a", 0, 0.3705, 0.6902], ["Se", "2b", 0.5, 0.0637, 0.6903], ["Se", "2b", 0.5, 0.2943, 0.208]], "relaxed_in": "r²SCAN+rVV10", "starting_structure": "a calculated one from the Alexandria database"}, "ground_state": {"method": "r²SCAN+rVV10", "program": "dft", "energy_above_hull_meV_per_atom": 108, "magnetic_order": "none"}, "notes_on_the_results": {"notes": ["Among the atoms of Sr, Vzz lies along 2 different directions.", "Where the asymmetry is near 1, Vzz's sign and axis say little.", "The remaining notes are on the crystal's structure and ground state.", "Another structure of this formula, one from Alexandria in space group Immm, lies 52 meV per atom below the crystal.", "At its size, the gap in r²SCAN+rVV10 is typically 20 to 40% too narrow, by our tests, and can be under half the real one."]}, "run_times": {"this_property": ["r²SCAN+rVV10 single point with electric field gradients (12 atoms, 120 k-points): 57 s on 4 vCPUs (Intel Xeon)."]}}